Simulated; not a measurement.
{"formula": "KHgPaCl6", "space_group": "P-31c", "property": "relaxed structure and formation energy", "method": {"name": "r²SCAN+rVV10", "program": "dft", "known_error": "On compounds of Pa to Cm in our tests, with or without rVV10, it missed over 50 measured formation enthalpies by 0.07 to 0.08 eV per atom and 147 volumes by 2.2% on average. Its competing phases and elements may have used any of our builds. Put on one zero, their energies agreed within 0.13 meV per atom in nine of ten, but about one magnetic run in fifty ended in another state."}, "notes": ["A learned potential took the relaxation's first steps, and DFT finished it. No distortion of lower symmetry was looked for, except any that an order of spins or orbitals brings, so the crystal may be unstable against one.", "The values with spin–orbit coupling rest on a further run, with no atom moved. All the others leave it out. With Pa to Cm we haven't tested the coupling's effect on the formation energy against measurement, and it can differ much between functionals and between programs.", "The hull is built from a list of measured and predicted phases of these elements, in the same method. Most of those were relaxed by a learned potential and then loosely by DFT, which in a few left the potential's cell as it was.", "In our tests the cohesive energies of Th to Cm missed by up to 1 eV per atom.", "Our list of phases has no other structure of this formula, so none was compared.", "Few compounds of Pa have been made, so a missing competing phase is likelier than usual.", "Protactinium has no stable isotope, so this crystal is radioactive.", "Where empty 5f levels set the gap, that in r²SCAN+rVV10 can be far narrower than a hybrid functional's, and we haven't tested it against measurement.", "With spin–orbit coupling a gap in r²SCAN+rVV10 is usually too narrow, so it needn't be nearer the real one than the gap without."], "caution": "Some of these results are doubtful; see the notes after them.", "structure": {"cell": {"a": 7.88, "c": 11.934}, "sites": [["K", "2c", "1/3", "2/3", 0.25], ["Hg", "2b", 0, 0, 0], ["Pa", "2d", "2/3", "1/3", 0.25], ["Cl", "12i", 0.0591, 0.4098, 0.6271]], "relaxed_in": "r²SCAN+rVV10", "before_relaxation": {"source": "a calculated one from the Alexandria database", "space_group": "P-31c", "cell": {"a": 7.895, "c": 15.557}, "sites": [["K", "2c", "1/3", "2/3", 0.25], ["Hg", "2b", 0, 0, 0], ["Pa", "2d", "2/3", "1/3", 0.25], ["Cl", "12i", 0.0624, 0.4056, 0.6555]]}}, "values": {"formation_energy_eV_per_atom": -1.908, "energy_above_hull_meV_per_atom": 83, "cohesive_energy_eV_per_atom": 3.73, "band_gap_eV": 0.94, "gap_is_direct": true, "least_direct_gap_eV": 0.94, "density_g_per_cm3": 3.54, "volume_Å3_per_atom": 35.65, "magnetic_order": "none", "formation_energy_with_spin_orbit_eV_per_atom": -1.907, "band_gap_with_spin_orbit_eV": 0.81, "least_direct_gap_with_spin_orbit_eV": 0.81, "dimensions_of_bonding": 3, "is_polar": false, "nearest_neighbours_Å": {"Pa–Cl": 2.56, "K–Cl": 3.2, "Hg–Cl": 3.38}, "neighbours": {"K": "6 Cl at 3.20 Å", "Hg": "6 Cl at 3.38 Å [HgCl₆ octahedron, angles 79 to 101°]", "Pa": "6 Cl at 2.56 Å [PaCl₆ octahedron, angles 86 to 93°]", "Cl": "1 Pa at 2.56 Å, 1 K at 3.20 Å and 1 Hg at 3.38 Å"}, "lowest_mixture_of_other_formulas": [{"formula": "KPaCl6", "space_group": "C2/m", "share_of_atoms": 0.889, "formation_energy_eV_per_atom": -2.239, "structure_is_from": "Alexandria"}, {"formula": "Hg", "share_of_atoms": 0.111}], "energy_above_that_mixture_meV_per_atom": 83}, "notes_on_the_results": {"notes": ["The crystal's relaxation moved far from the starting structure.", "Through its 6 Cl, Hg shares corners with 6 Pa. Through its 6 Cl, Pa shares corners with 6 Hg. That count leaves out K.", "The crystal's strongest bonds, judged by their lengths, formed layers before its relaxation, and now form a three-dimensional network. A bond that joins them, Hg–Cl, has shortened from 3.84 to 3.38 Å.", "The formation energy is relative to bcc K, solid Hg, tetragonal Pa and Cl₂ molecules.", "No moments survive from a start with parallel spins.", "The band gap is direct, at Γ. The conduction bands are as low at M, to within 0.01 eV."]}, "run_times": {"relaxation_and_ground_state": ["The learned potential PET-MAD, first guess at the structure, which DFT may not use (18 atoms): 12 s on 4 vCPUs (Intel Xeon).", "r²SCAN+rVV10 single point, 2 runs (18 atoms): 20 s (24 k-points) and 38 s (18 k-points, spin-polarised) on 4 vCPUs (Intel Xeon).", "r²SCAN+rVV10 single point (18 atoms, 96 k-points): 13 s on 16 vCPUs (Intel Xeon).", "r²SCAN+rVV10 relaxation, 3 runs (18 atoms): from 8 s (48 k-points, 2 steps) to 18 s (32 k-points, 10 steps) on 16 vCPUs, summing to 34 s.", "r²SCAN+rVV10 single point with band energies, 2 runs (18 atoms, 48 k-points): 12 s (bands at 21 k-points) and 16 s (bands at 51 k-points) on 16 vCPUs (Intel Xeon).", "r²SCAN+rVV10+SOC single point with band energies, 2 runs (18 atoms, 24 k-points): 20 s (bands at 9 k-points) and 23 s (with a search for the band edges over many further k-points) on 16 vCPUs.", "Together these used 36 vCPU-minutes."]}}